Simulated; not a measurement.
{"material": "amorphous Ti₇₂Nb₂₈ oxide", "nominal_atomic_percent": {"Nb": 8.92, "O": 68.15, "Ti": 22.93}, "how_its_cells_were_made": "The learned potential PET-MAD-S 1.6 cooled 6 melts of about 100 atoms (starting temperature 3400 to 3700 K) at 74 to 82 K/ps, with its pressure corrected to DFT's, to 45% of their starting temperature, and then to 300 K in a few ps. VASP, in r²SCAN+rVV10 without spin, then relaxed each glass's atoms and volume at 0 K. Springs kept the hot anions from pairing. So fast a quench leaves more disorder than a real glass has, and the composition may really crystallise or unmix.", "cell": "Number 5 of 6. One cell's values scatter about the glass's.", "atoms_in_the_cell": {"Nb": 8, "O": 66, "Ti": 23}, "structure": {"method": "A learned potential's quench, last relaxed in r²SCAN+rVV10 by our DFT code.", "cubic_cell_side_angstrom": 10.609, "positions_angstrom": {"Nb": [[5.34, 9.81, 0.53], [3.58, 0.51, 8.15], [0.23, 6.68, 3.82], [10.4, 0.64, 1.76], [6.96, 5.82, 1.2], [7.25, 0.54, 3.31], [0.13, 9.06, 6.31], [4.14, 8.3, 5.92]], "O": [[4.93, 7.85, 7.74], [3.44, 5.08, 3.16], [9.23, 5.73, 4.75], [7.75, 4.6, 2.43], [5.37, 8.05, 10.16], [5.39, 6.54, 1.93], [6.34, 10.06, 2.09], [2.98, 9.35, 9.39], [7.38, 0.97, 5.35], [3.34, 0.32, 3.89], [0.09, 2.35, 1.08], [7.27, 9.64, 10.38], [3.93, 9.06, 1.67], [1.6, 10.51, 0.99], [4.38, 0.78, 0.81], [7.18, 9.87, 7.77], [5.78, 1.78, 3.63], [1.76, 7.25, 2.63], [1.54, 4.69, 1.09], [9.03, 3.53, 9.99], [6.64, 6.12, 5.77], [3.63, 9.94, 6.75], [5.39, 1.39, 7.03], [3.7, 2.55, 8.76], [6.38, 2.45, 9.52], [8.69, 8.16, 6.32], [10.22, 6.16, 2.14], [8.59, 1.35, 2.37], [10.5, 8.34, 4.47], [1.18, 10.42, 5.76], [4.5, 3.61, 5.39], [8.08, 2.14, 7.68], [7.16, 3.65, 5.2], [1.2, 3.41, 9.27], [9.51, 9.48, 1.95], [10.0, 10.52, 10.36], [7.06, 6.74, 8.08], [4.35, 5.62, 8.96], [0.16, 2.32, 6.87], [8.82, 7.96, 9.2], [6.82, 4.96, 10.16], [2.05, 8.06, 6.14], [9.41, 10.55, 6.29], [10.54, 5.78, 10.1], [3.99, 7.85, 4.07], [8.02, 7.26, 0.99], [9.48, 2.74, 4.57], [4.47, 4.01, 0.57], [7.97, 9.55, 4.04], [1.44, 5.75, 4.89], [2.78, 2.25, 2.05], [0.42, 9.07, 8.21], [2.0, 6.85, 8.61], [0.47, 8.15, 0.0], [0.78, 0.75, 3.33], [5.2, 0.03, 9.19], [1.98, 3.01, 4.46], [2.18, 4.43, 6.85], [1.75, 0.85, 8.77], [3.84, 6.27, 6.22], [10.58, 6.76, 7.09], [5.98, 4.21, 7.78], [2.98, 6.85, 0.49], [8.68, 4.84, 7.52], [5.83, 9.07, 5.57], [2.79, 1.64, 6.57]], "Ti": [[3.05, 0.46, 2.03], [4.91, 3.74, 9.4], [3.75, 7.3, 2.4], [10.48, 7.23, 8.96], [6.77, 8.39, 8.82], [5.49, 5.91, 7.25], [7.79, 3.83, 8.78], [0.13, 3.82, 10.56], [2.95, 4.4, 4.89], [5.83, 2.4, 5.34], [1.75, 2.81, 7.63], [3.11, 3.96, 1.73], [1.82, 6.33, 6.84], [8.98, 8.99, 0.31], [2.03, 1.14, 4.78], [8.44, 4.14, 4.09], [3.66, 7.27, 9.44], [1.22, 9.99, 9.75], [7.6, 9.6, 5.8], [1.05, 6.57, 0.96], [8.29, 6.29, 6.48], [6.61, 1.06, 8.28], [9.2, 1.8, 6.18]]}}, "density": {"method": "The volume that VASP's r²SCAN+rVV10 gave after the learned potential's quench.", "known_error": "It was 4% from the measured density (root mean square) in 45 oxide glasses and dense films.", "g_per_cm3": 4.03}, "thermal_conductivity": {"method": "Calculated by the harmonic theory of Allen and Feldman, in r²SCAN+rVV10 without spin, by our plane-wave PAW DFT code. That relaxed the cell's atoms again at its volume, to 0.003 eV/Å, and found its force constants by perturbation theory, at 500 eV and Γ. They were interpolated to 4×4×4 wavevectors, with the long-ranged forces of the Born charges. A mode's diffusivity sums its couplings to the others by the heat flux, and we gave that sum's delta function a Gaussian's standard deviation of 1.2 meV, which is four spacings of the lower half of the modes. The modes have Bose–Einstein statistics, and the structure is frozen at every temperature. Anharmonicity, the long free paths of sound waves, any electrons' heat and a film's interfaces are left out.", "known_error": "It usually reads low, and it failed its check on films. For about 55 bulk oxide glasses at room temperature, it gave a median 0.8 of the measured value, and 0.65 to 1.1 for eight in ten. About a quarter of those were measured as diffusivities, which we multiplied by our own heat capacities. For 19 oxide and nitride films the median was 0.8 too, but that range was 0.5 to 1.6, and it predicted the changes between one laboratory's films no better than assuming none. In–Zn and In–Ga–Zn oxides read 0.45 to 0.75, and no oxide of Hf or Zr could be checked. Other temperatures are nearly unchecked, and the cold values can be much lower still, as Si₃N₄'s was at 100 K.", "at_300_k_w_per_m_k": 1.06, "along_x_y_and_z_at_300_k_w_per_m_k": [1.09, 1.05, 1.03], "by_temperature_w_per_m_k": {"100 K": 0.5, "150 K": 0.714, "200 K": 0.866, "250 K": 0.976, "300 K": 1.06, "400 K": 1.16, "500 K": 1.22, "600 K": 1.25}}, "dielectric_response": {"method": "Perturbation theory in r²SCAN+rVV10 by our DFT code, on a shifted 2×2×2 mesh, with the ions' part from the harmonic modes at Γ. One soft mode can dominate that part in a cell.", "known_error": "These weren't themselves checked against measurements. In 356 oxide cells both constants were a median 2% above those of a method in VASP, whose static constant erred by about 25% against measured oxides. That one was 1.6 to 1.8 times too high for five of nine films with much La or Zr, and only 0.4 to 0.6 of the four highest measured constants, those of Nb₂O₅, SrTa₂O₆, LaLuO₃ and a bismuth borate.", "electronic_dielectric_constant": 5.28, "static_dielectric_constant": 32.2, "mean_born_charges_e": {"Nb": 6.49, "O": -2.67, "Ti": 5.41}}, "run_times": ["r²SCAN+rVV10 relaxation, perturbation theory with a field and Allen–Feldman sums in our DFT code (97 atoms): 598 s on 16 vCPUs (AMD EPYC)."]}